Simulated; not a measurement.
{"compound": "Ni(C11H25NPS)2", "formula": "C22H50N2NiP2S2", "g_per_mol": 527.4, "ligands_with_charges_guessed_from_their_bond_lengths": {"C11H25NPS": "CC(C)N=P([S-])(C(C)(C)C)C(C)(C)C, bound by 1 N and 1 S"}, "crystal": "The start is a measured structure (at 300 K, Kuchen and Wunderlich, 2000, doi:10.1107/S0108270100011264; COD 2011520). As it's used here, it's in P2_1/c and is made of molecules, with 4 C22H50N2NiP2S2 in a primitive cell.", "method": "Plane-wave PAW DFT in VASP 6.6.1, at 520 eV, without spin–orbit coupling. rev-vdW-DF2 relaxed the crystal, with its cell and in its starting symmetry unless a mode at Γ proved clearly unstable, and the free molecule. r²SCAN-D4, r²SCAN+rVV10 and, in all but the dearest crystals, PBE0-D4 are single points on those structures. The compound is taken to stay this crystal and to evaporate whole: melting, other crystal forms, the loss of a ligand and decomposition weren't calculated, so a value doesn't show that it can be sublimed. Each molecule is in a cube that keeps it over 9 Å from its images, with a dipole correction. The crystal's k-mesh is 2×1×1 for its energies, in a primitive cell of 11.6×15.4×15.8 Å, and repeats over at least 10.5 Å for its relaxation. PBE0's exact exchange is cut off at 7 Å in both phases. No larger or smaller molecule was tried in the vapour. Its vibrations weren't calculated, so it has no vapour pressure, and the crystal's stability is untested.", "known_errors": ["In a check against measurements, rev-vdW-DF2 met our marks for enthalpies and temperatures, but missed our mark for changes between like compounds. They're mostly halides, carbonyls, cyclopentadienyls and β-diketonates, with no amide or alkoxide. Some vibrations, single points and gases' shapes were redone after its first scores.", "On 69 measured crystals the enthalpy's mean error was 13% in rev-vdW-DF2, 13% in r²SCAN-D4, 19% in r²SCAN+rVV10 and 11% in PBE0-D4, with biases of +8%, +3%, +17% and +3%. Part of that is the measurements', as two of one compound differ by 13% on average, in the 39 that have several. In rev-vdW-DF2 the change between 92 like pairs was off by 14 kJ/mol (81% of its mean size), with the right sign in 40 of the 53 changes of 10 kJ/mol or more.", "On 29, the kelvins at which a measured pressure is reached were off by 8%, 12%, 8% and 12%, in that order of methods, and the pressures by a mean 1.0, 1.6, 1.0 and 1.7 powers of ten. For the 16 metal-organics, hypothetical packings included, log10 of the calculated pressure over the measured one averaged +1.2, +1.9, +0.1 and +2.4, and 9 M(acac)3's entropies of sublimation were 12 to 20% too high, which r²SCAN+rVV10's high enthalpies offset.", "Hypothetical packings were off by 24% in 25 enthalpies and 15% in 6 temperatures, in rev-vdW-DF2. The worst temperature, ZrBr4's, was off by -44%.", "A second DFT program, our DFT code, repeated 44 early crystals' static energies on the same structures. It differed by a mean 1.5% in r²SCAN+rVV10, but was always lower in rev-vdW-DF2: by 4 to 7% for compounds with carbon, and by up to 18% for halides.", "In small crystals, 680 eV (six tested) or finer grids (five) moved the static energies by 0.6% at most. Another 3 Å on the least vacuum and the mesh's least repeat (eleven) moved them by up to 0.3%, or 2% in SbI3. A larger cell for the vibrations moved six crystals' entropies by up to 1.6%, and their lowest optical modes by up to 7%, but in 39 whose first cell had forces of over 0.04 eV/Å it moved the entropy by up to 6%, and in 17 of those a low mode by 10 to 58%. ", "For a random 30 early molecules of over 35 atoms, a longer search of the gas's shapes, from another seed, gained at most 0.6 kJ/mol (0.3% of the static energy). "], "spin": {"net_unpaired_electrons": "2", "about": "The lowest that was found in r²SCAN, for the molecule in its starting shape. It's held in both phases, with the crystal's molecules parallel.", "others_in_kJ_per_mol_above_it": {"0": 113}}, "sublimation": [{"change": "Ni(C11H25NPS)2, crystal → Ni(C11H25NPS)2, gas", "static_energy_kJ_per_mol": {"rev-vdW-DF2": 152.7, "r²SCAN-D4": 129.8, "r²SCAN+rVV10": 152.2, "PBE0-D4": 125.4, "range": "27.3 kJ/mol, 19% of their mean size"}, "enthalpy_at_298_K_kJ_per_mol_guessed_as_2RT_less": {"rev-vdW-DF2": 147.8, "r²SCAN-D4": 124.8, "r²SCAN+rVV10": 147.2, "PBE0-D4": 120.4, "range": "27.4 kJ/mol, 20% of their mean size"}}], "parts_of_the_first_static_energy_kJ_per_mol": {"parting_the_rigid_molecules_in_rev-vdW-DF2": 159.3, "their_relaxing_in_the_gas_in_rev-vdW-DF2": -6.5, "the_D4_term_of_r²SCAN-D4": 96.2, "the_D4_term_of_PBE0-D4": 145.7}, "in_rev-vdW-DF2": {"mean_bonds_Å": {"measured": {"Ni–S": 2.383, "Ni–N": 1.941}, "relaxed_crystal": {"Ni–S": 2.392, "Ni–N": 1.921}, "gas": {"Ni–S": 2.378, "Ni–N": 1.925}}, "crystal": {"density_g_per_cm3": 1.236, "short_contacts_between_molecules_Å": {"S···H": 2.73, "C···H": 2.82, "H···H": 2.28}, "space_group": "P2_1/c", "hall_symbol": "-P 2ybc", "cell_Å_and_degrees": [15.788, 11.64, 15.42, 90.0, 90.407, 90.0], "fractional_sites": "Ni 0.2473 0.1228 0.6765; S 0.3779 0.1812 0.7421; S 0.1315 0.1276 0.7758; P 0.3647 0.2881 0.6394; P 0.1344 0.9622 0.7356; N 0.2762 0.2426 0.5968; N 0.2150 0.9634 0.6702; C 0.1421 0.3294 0.5441; C 0.2197 0.1853 0.4543; C 0.2633 0.8951 0.5280; C 0.3489 0.8540 0.6619; C 0.5390 0.3137 0.6017; C 0.4644 0.1392 0.5459; C 0.4386 0.3275 0.4740; C 0.2725 0.4403 0.7353; C 0.4282 0.4716 0.7438; C 0.3470 0.5286 0.6091; C 0.0409 0.8179 0.6214; C 0.0200 0.0300 0.6115; C 0.9562 0.9232 0.7347; C 0.2366 0.9103 0.8746; C 0.0827 0.8824 0.9016; C 0.1609 0.7408 0.8085; C 0.2295 0.2832 0.5197; C 0.2590 0.8696 0.6253; C 0.4559 0.2693 0.5619; C 0.3547 0.4399 0.6825; C 0.0331 0.9291 0.6747; C 0.1528 0.8680 0.8339; H 0.1047 0.3485 0.4852; H 0.1464 0.4087 0.5830; H 0.1084 0.2643 0.5827; H 0.1874 0.2162 0.3953; H 0.1824 0.1151 0.4832; H 0.2818 0.1500 0.4358; H 0.2944 0.8242 0.4931; H 0.2998 0.9743 0.5169; H 0.1995 0.9078 0.5000; H 0.3862 0.7948 0.6215; H 0.3482 0.8192 0.7283; H 0.3814 0.9379 0.6640; H 0.5417 0.4082 0.6043; H 0.5921 0.2846 0.5610; H 0.5492 0.2798 0.6677; H 0.4051 0.1023 0.5202; H 0.4817 0.0928 0.6055; H 0.5144 0.1252 0.4973; H 0.3831 0.2911 0.4405; H 0.4932 0.3116 0.4313; H 0.4302 0.4210 0.4789; H 0.2165 0.4236 0.6947; H 0.2654 0.5257 0.7657; H 0.2745 0.3752 0.7870; H 0.4887 0.4842 0.7105; H 0.4369 0.4062 0.7948; H 0.4127 0.5541 0.7756; H 0.4067 0.5397 0.5738; H 0.3310 0.6126 0.6380; H 0.2965 0.5070 0.5622; H 0.0484 0.7407 0.6619; H 0.0937 0.8226 0.5753; H 0.9821 0.8063 0.5832; H 0.0745 0.0410 0.5681; H 0.9633 0.0119 0.5717; H 0.0102 0.1112 0.6464; H 0.9534 0.8424 0.7715; H 0.8982 0.9271 0.6944; H 0.9546 0.9963 0.7803; H 0.2897 0.9070 0.8289; H 0.2518 0.8547 0.9307; H 0.2305 0.9994 0.8975; H 0.0237 0.8388 0.8828; H 0.0688 0.9737 0.9141; H 0.1046 0.8436 0.9633; H 0.1017 0.7061 0.7812; H 0.1760 0.6901 0.8671; H 0.2122 0.7261 0.7617; H 0.2652 0.3531 0.4879; H 0.2237 0.7881 0.6336"}, "gas": {"Ni(C11H25NPS)2": {"search": "The learned potential OrbMol-v2 relaxed 40 shaken starts, with any groups turned, and no other isomer tried. DFT relaxed the shape that it has in the crystal's start, and the potential's lowest. They ended within 0.3 kJ/mol.", "ligand_atoms_at_bonding_distance": "Ni has 2 N and 2 S", "dipole_D_in_r²SCAN": 2.21, "structure_Å": "Ni -0.024 0.020 0.003; S 2.001 1.163 -0.508; S 0.128 -2.350 -0.039; P 1.622 1.681 1.407; P -1.181 -1.927 -1.518; N 0.200 0.942 1.677; N -1.321 -0.312 -1.380; C -0.713 -0.555 3.431; C -2.060 1.362 2.530; C -2.987 1.501 -1.317; C -1.074 1.595 -2.933; C 2.784 4.276 1.309; C 0.461 3.973 0.434; C 0.850 3.989 2.896; C 2.933 -0.555 2.298; C 4.400 1.430 1.991; C 2.837 1.324 3.963; C -3.841 -2.661 -2.275; C -3.358 -2.151 0.131; C -2.584 -4.308 -0.842; C 0.980 -1.797 -3.210; C -0.283 -3.955 -3.285; C -1.227 -1.898 -4.379; C -0.650 0.873 2.875; C -2.051 0.668 -2.199; C 1.446 3.561 1.544; C 3.016 0.973 2.478; C -2.812 -2.818 -1.145; C -0.424 -2.431 -3.179; H -1.439 -0.617 4.257; H 0.264 -0.887 3.811; H -1.019 -1.253 2.635; H -2.719 1.325 3.412; H -2.491 0.720 1.744; H -2.043 2.395 2.149; H -2.401 2.010 -0.534; H -3.744 0.875 -0.823; H -3.508 2.266 -1.914; H -1.620 2.348 -3.524; H -0.412 1.036 -3.610; H -0.435 2.112 -2.200; H 3.459 4.184 2.171; H 2.589 5.351 1.156; H 3.297 3.895 0.412; H -0.490 3.424 0.514; H 0.881 3.790 -0.564; H 0.249 5.051 0.538; H -0.162 3.586 3.040; H 0.769 5.090 2.906; H 1.470 3.698 3.754; H 1.962 -0.960 2.610; H 3.720 -1.019 2.915; H 3.096 -0.841 1.249; H 4.514 1.264 0.910; H 5.167 0.832 2.512; H 4.602 2.487 2.210; H 3.016 2.391 4.162; H 3.575 0.754 4.554; H 1.838 1.058 4.342; H -3.567 -3.240 -3.168; H -3.986 -1.609 -2.567; H -4.815 -3.042 -1.923; H -3.583 -1.087 -0.027; H -4.289 -2.665 0.424; H -2.640 -2.232 0.961; H -2.290 -4.883 -1.729; H -3.529 -4.737 -0.466; H -1.815 -4.441 -0.067; H 0.946 -0.710 -3.050; H 1.425 -1.989 -4.202; H 1.633 -2.231 -2.440; H -1.249 -4.451 -3.457; H 0.183 -4.384 -2.384; H 0.365 -4.191 -4.146; H -1.290 -0.802 -4.381; H -2.245 -2.307 -4.431; H -0.704 -2.198 -5.303; H -0.241 1.529 3.666; H -2.671 0.143 -2.951"}}}, "run_times": ["r²SCAN single point on a molecule, to choose its spin, in VASP, 2 runs (79 atoms): 118 to 182 s each on 32 vCPUs (AMD EPYC).", "rev-vdW-DF2 relaxation of a crystal and its cell in VASP (316 atoms): 7,202 s on 32 vCPUs (AMD EPYC).", "single points on a crystal, up to r²SCAN+rVV10, in VASP (316 atoms): 2,266 s on 32 vCPUs (AMD EPYC).", "single points in VASP, with no result as it passed its time limit: 54,004 s on 32 vCPUs (Intel Xeon).", "single points on a crystal, up to PBE0, in VASP (316 atoms): 27,510 s on 60 vCPUs (AMD EPYC).", "rev-vdW-DF2 single point on a molecule in its crystal's shape, in VASP (79 atoms): 237 s on 32 vCPUs (AMD EPYC).", "a search of a molecule's shapes, with the learned potential OrbMol-v2 (79 atoms): 235 s on 8 vCPUs (Intel Xeon).", "rev-vdW-DF2 relaxation of a molecule in VASP, 2 runs (79 atoms): 1,690 to 3,283 s each on 32 vCPUs (AMD EPYC, Intel Xeon).", "single points on a molecule, up to r²SCAN+rVV10, in VASP (79 atoms): 3,043 s on 32 vCPUs (AMD EPYC).", "single points on a molecule, up to PBE0, in VASP (79 atoms): 3,609 s on 32 vCPUs (Intel Xeon)."]}